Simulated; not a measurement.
{"formula": "Bi2TeS2", "space_group": "R3m", "property": "band gap under pressure", "method": {"name": "r²SCAN+rVV10, from cells of slightly less and more volume with the shape and atoms relaxed, at 0 K", "program": "dft", "known_error": "In our tests of r²SCAN on nine mostly stiff crystals without moments, the gap's dE/d ln V was on average 1.0 eV from the measured one and its dE/dP 7 meV per GPa, though a soft crystal's error per GPa can be many times that."}, "notes": ["Its molecules, chains or layers are only weakly bound to one another, so the modulus, and any slope per GPa, is rough.", "The remaining notes are on the crystal's structure and ground state.", "The ground state's two gaps alone don't show whether spin–orbit coupling has inverted the bands.", "Without spin–orbit coupling, the gap in r²SCAN+rVV10 of a compound of Pb, Bi or Po can be far wider than the real one, as it is in PbTe and Bi₂Te₃.", "With spin–orbit coupling a gap in r²SCAN+rVV10 is usually too narrow, unless the bands are inverted, so it needn't be nearer the real one than the gap without."], "caution": "Some of these results are doubtful; see the notes after them.", "values": {"gap_slope_with_pressure_meV_per_GPa": -148, "gap_slope_with_log_volume_eV": 4.63, "least_direct_gap_slope_with_log_volume_eV": 4.63, "hydrostatic_bulk_modulus_GPa": 31.2}, "structure": {"cell": {"a": 4.135, "c": 29.173}, "sites": [["Bi", "3a", 0, 0, 0], ["Bi", "3a", 0, 0, 0.2097], ["Te", "3a", 0, 0, 0.3957], ["S", "3a", 0, 0, 0.6035], ["S", "3a", 0, 0, 0.829]], "relaxed_in": "r²SCAN+rVV10", "starting_structure": "a calculated one, made by putting other elements into a structure from the Materials Project or the Crystallography Open Database and relaxing it with the learned potential PET-OMat"}, "ground_state": {"method": "r²SCAN+rVV10", "program": "dft", "energy_above_hull_meV_per_atom": 21, "band_gap_eV": 0.94, "band_gap_with_spin_orbit_eV": 0.21, "magnetic_order": "none"}, "notes_on_the_results": {"notes": ["With 2% less and more volume (steps of 0.02 in ln V), and the shape and atoms relaxed, the pressure changes by +0.70 and −0.55 GPa, which is a bulk modulus of 31.2 GPa. Each 1% of volume changes a by 0.15% and c by 0.69%.", "The r²SCAN+rVV10 gap changes by −95 meV when squeezed and by +91 meV when stretched, so dE/d ln V is 4.63 eV and dE/dP is −148.2 meV per GPa.", "The gap stays direct, so the least direct gap has nearly the same slope.", "Spin–orbit coupling more than halves the gap in r²SCAN+rVV10, so these values, which leave it out, may be far off."]}, "run_times": {"this_property": ["r²SCAN+rVV10 relaxation in a fixed cell, 5 runs (5 atoms, 338 k-points): from 7 s (1 step) to 14 s (4 steps) on 16 vCPUs (AMD EPYC), summing to 49 s.", "r²SCAN+rVV10 single point with band energies, 3 runs (5 atoms): from 9 s (100 k-points, bands at 34 k-points) to 11 s (200 k-points, bands at 34 k-points) on 4 vCPUs (AMD EPYC), summing to 31 s.", "Together these used 15 vCPU-minutes."]}}